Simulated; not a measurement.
{"formula": "Sr14Sn3P12", "space_group": "R3", "property": "refractive index and optical absorption", "method": {"name": "r²SCAN+rVV10 by independent particles, moved to HSE06's gap, without excitons, local fields, phonons or spin–orbit coupling", "program": "dft", "known_error": "In our tests on 54 crystals with direct gaps over 1.2 eV, it missed the refractive index measured below the gap by 3% on average, while Abbe numbers were about a quarter too high, and absorption near the edge was often only half the measured."}, "notes": ["The onsets share the error of HSE06's gap. In our tests on 150 semiconductors to which it gave 1 to 4 eV, HSE06 missed the measured gap by 0.3 eV on average, and was up to about 1 eV too narrow in ionic ones.", "Coordinates of k are in the reciprocal axes of the conventional cell.", "The remaining notes are on the crystal's structure and ground state.", "The gap in r²SCAN+rVV10 is typically 20 to 30% too narrow, by our tests."], "caution": "Some of these results are doubtful; see the notes after them.", "values": {"refractive_index_at_long_wavelengths": 2.94, "electronic_permittivity": 8.66, "refractive_index_at_589_nm": 3.48, "refractive_index_at_589_nm_by_polarisation": {"across c": 3.46, "along c": 3.53}, "birefringence_at_long_wavelengths": 0.08, "birefringence_at_589_nm": 0.071, "abbe_number": null, "onset_of_direct_absorption_at_1_per_μm_eV": 1.72, "onset_above_band_gap_eV": 0.02, "onset_of_direct_absorption_at_10_per_μm_eV": 2.24, "direct_absorption_at_589_nm_per_μm": 8.1, "efficiency_of_an_ideal_solar_cell_0.5_μm_thick_by_direct_absorption_percent": 27.9}, "structure": {"cell": {"a": 12.744, "c": 16.995}, "sites": [["Sr", "3a", 0, 0, 0], ["Sr", "3a", 0, 0, 0.2118], ["Sr", "9b", 0.0399, 0.4432, 0.8239], ["Sr", "9b", 0.0445, 0.5955, 0.0867], ["Sr", "9b", 0.0445, 0.5937, 0.5816], ["Sr", "9b", 0.0697, 0.4749, 0.3408], ["Sn", "3a", 0, 0, 0.3988], ["Sn", "3a", 0, 0, 0.565], ["Sn", "3a", 0, 0, 0.7926], ["P", "9b", 0.161, 0.71, 0.7677], ["P", "9b", 0.1689, 0.465, 0.0084], ["P", "9b", 0.1701, 0.7183, 0.2617], ["P", "9b", 0.1722, 0.4582, 0.5268]], "relaxed_in": "r²SCAN+rVV10", "starting_structure": "a guess, made by putting other elements into another crystal's structure, and relaxing or resizing it with learned potentials"}, "ground_state": {"method": "r²SCAN+rVV10", "program": "dft", "energy_above_hull_meV_per_atom": 0, "magnetic_order": "none"}, "notes_on_the_results": {"notes": ["Every transition is moved up by 0.32 eV, which makes the least direct gap 1.70 eV, as in HSE06. That is also its band gap, to within 0.02 eV.", "The transition across r²SCAN+rVV10's least direct gap, at a point near k = (0.04, 0.02, 0.68), is weak: its Kane energy 2|p|²/m is 0.15 eV, as a mean over polarisations (0.01 across c and 0.42 along c). The first transition at that point whose mean Kane energy is 1 eV or more lies 0.82 eV higher.", "The polarisations' onsets lie close together: their spread, from where one reaches 1 per μm to where all do, is 0.03 eV.", "Up to 9 eV, the mean ε₂, smoothed, has a peak of 11 at 3.4 eV.", "Light of 589 nm lies above the direct gap, so the index there is the real part of a complex one, which we haven't tested and which can change fast with the wavelength. The mean index rises by 0.5882 from 656 to 486 nm, for an Abbe number of 4.2, which doesn't count, since the crystal absorbs at or near those wavelengths.", "Sunlight (AM1.5G) offers 22.7 mA/cm² above the band gap of 1.69 eV, of which a film 500 nm thick on a mirror, with no reflection at its front, absorbs 21.8. With only the radiative loss of a perfect absorber with that gap, a film's efficiency would be 27.9%."]}, "run_times": {"this_property": ["HSE06 single point with band energies (29 atoms, 3×3×3 k-mesh, bands at 6 k-points): 85 s on 32 vCPUs (AMD EPYC).", "r²SCAN+rVV10 single point with independent-particle optics, 2 runs (29 atoms, 3×3×3 k-mesh): 43 s (1 k-point for the optics, 115 empty bands) and 8.9 min (212 empty bands) on 16 vCPUs (AMD EPYC).", "Together these used 3.3 vCPU-hours."]}}